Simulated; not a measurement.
{"material": "amorphous Tm₀.₇Sr₀.₃O₁.₃₅ on GaN", "family": "amorphous insulators on GaN and silicon carbide", "design": {"channel": "GaN", "host": "Tm", "guest": "Sr", "share": 0.3, "nitrogen": 0}, "what": "one cell of amorphous Tm₀.₇Sr₀.₃O₁.₃₅", "formula": "Sr13Tm30O58", "method": "Quenched from the melt with the learned potential PET-MAD, which also gave the vibrations, and relaxed with its cell in r²SCAN (our DFT code). The gap with vibrations is from one snapshot, so its difference from the gap at rest is noisy. A gap is at Γ. It passes over one filled level for every 20 anions, and up to as many empty ones that are spread over fewer than ten atoms. The optical permittivity is from r²SCAN in VASP.", "check_against_measurements": {"summary": "Barriers for holes were compared with 18 photoemission values from three groups, mostly of simple oxides on GaN. A change of insulator within one group's values was 0.63 eV off, against 1.03 eV for predicting no change, but among the metal oxides alone it was hardly better than predicting no change. Barriers for electrons failed the same check (1.6 eV off, no better than no change), and oxynitrides, the interface's own dipole and the other properties are unchecked.", "properties": {"barrier for holes": {"bar": "missed, with an error in a change of 0.63 eV, where 0.5 was allowed and predicting no change gives 1.03", "least_change_taken_as_resolved": "0.65 eV"}}, "failed": {"barrier for electrons": "an error in a change of 1.63 eV, against a bar of 0.50 and 1.60 for predicting no change"}}, "caveats": ["The learned potential treated Tm as Lu. DFT has Tm with its 4f shell in the core, so the edges leave out any 4f levels.", "The hybrid's gaps of these glasses can miss those of real films by about 2 eV either way. Silica's is 9.9 eV against a measured 8.9 (Afanas'ev and Stesmans, 2000), and MgO's barriers on GaN are 2.3 eV for holes and 0.1 for electrons, against a measured 1.2 and 2.8 (Supardan and colleagues, 2019)."], "caution": "Some of these results are doubtful; see the notes after them.", "quench_ps": 13.8, "partly_crystallised": false, "density_g_cm3": 7.296, "optical_permittivity_zz": 3.472, "gap_ev": {"r2scan": 3.737, "hse06": 4.708, "dielectric_dependent_pbe0": 5.777, "dielectric_dependent_pbe0_with_vibrations": 5.673}, "cations": {"Sr": {"anions_around": 5.846, "median_bond_angstrom": 2.553}, "Tm": {"anions_around": 5.667, "median_bond_angstrom": 2.209}}, "largest_force_left_ev_angstrom": 0.009, "structure_from_learned_potential": {"lattice_angstrom": [[11.713, 0.0, 0.0], [0.0, 11.713, 0.0], [0.0, 0.0, 11.713]], "sites_fractional": [["O", 0.7925, 0.374, 0.2787], ["Sr", 0.8749, 0.2031, 0.4022], ["Tm", 0.083, 0.2915, 0.1108], ["O", 0.6062, 0.4203, 0.8197], ["Sr", 0.5892, 0.7342, 0.4694], ["O", 0.2956, 0.3418, 0.4883], ["O", 0.3345, 0.5352, 0.319], ["Sr", 0.1184, 0.8282, 0.7649], ["O", 0.0968, 0.4233, 0.7634], ["O", 0.7939, 0.3264, 0.552], ["Tm", 0.3927, 0.2906, 0.6354], ["O", 0.2484, 0.6601, 0.8161], ["O", 0.9759, 0.7986, 0.5543], ["O", 0.6927, 0.1348, 0.226], ["Tm", 0.9529, 0.3764, 0.659], ["Tm", 0.9703, 0.0951, 0.8844], ["O", 0.9559, 0.6637, 0.0773], ["O", 0.0902, 0.4659, 0.2139], ["Tm", 0.8064, 0.2292, 0.123], ["O", 0.1784, 0.9859, 0.6348], ["O", 0.7503, 0.8228, 0.0599], ["Tm", 0.7466, 0.4583, 0.9304], ["O", 0.1017, 0.1729, 0.9742], ["Tm", 0.3778, 0.7569, 0.7133], ["O", 0.485, 0.8891, 0.6152], ["O", 0.6059, 0.538, 0.3603], ["O", 0.1883, 0.8031, 0.3567], ["O", 0.7397, 0.5633, 0.1187], ["O", 0.231, 0.2882, 0.244], ["O", 0.146, 0.5718, 0.4539], ["Tm", 0.3494, 0.019, 0.6649], ["Tm", 0.3364, 0.1891, 0.3638], ["Tm", 0.1518, 0.4079, 0.3832], ["O", 0.4254, 0.6068, 0.5531], ["O", 0.4875, 0.3119, 0.3124], ["O", 0.0307, 0.3257, 0.4842], ["O", 0.7324, 0.0395, 0.5053], ["Tm", 0.1734, 0.2782, 0.8405], ["O", 0.4964, 0.7811, 0.0611], ["Tm", 0.6871, 0.3036, 0.6989], ["Tm", 0.4599, 0.4516, 0.4259], ["O", 0.2783, 0.626, 0.0959], ["O", 0.2253, 0.9195, 0.1484], ["O", 0.4163, 0.1373, 0.5292], ["Tm", 0.6492, 0.9586, 0.6498], ["Sr", 0.3592, 0.9324, 0.9947], ["O", 0.0228, 0.2014, 0.7425], ["Tm", 0.9063, 0.4945, 0.1816], ["Tm", 0.3213, 0.9264, 0.295], ["Sr", 0.6148, 0.9444, 0.1826], ["O", 0.9542, 0.811, 0.3022], ["Tm", 0.8403, 0.9006, 0.4535], ["Tm", 0.2852, 0.4527, 0.1588], ["O", 0.9887, 0.9188, 0.9053], ["Tm", 0.8295, 0.6736, 0.6816], ["O", 0.9258, 0.3777, 0.0443], ["O", 0.9839, 0.0238, 0.4426], ["Tm", 0.435, 0.6623, 0.1784], ["Tm", 0.6215, 0.7588, 0.926], ["O", 0.7541, 0.6463, 0.8661], ["O", 0.3698, 0.4377, 0.7348], ["O", 0.2189, 0.3875, 0.9957], ["O", 0.218, 0.0461, 0.387], ["Tm", 0.8888, 0.7708, 0.9442], ["Sr", 0.5971, 0.1571, 0.4124], ["O", 0.6339, 0.1327, 0.738], ["O", 0.6734, 0.9031, 0.8283], ["Sr", 0.213, 0.5425, 0.6528], ["O", 0.9717, 0.6874, 0.8038], ["Tm", 0.5387, 0.5288, 0.6898], ["Sr", 0.505, 0.2144, 0.1239], ["Tm", 0.2967, 0.6814, 0.435], ["Sr", 0.1204, 0.1619, 0.5664], ["Sr", 0.3849, 0.5329, 0.9168], ["Sr", 0.0848, 0.5549, 0.9228], ["O", 0.6693, 0.3334, 0.0549], ["O", 0.8161, 0.1259, 0.9697], ["O", 0.5077, 0.6689, 0.8082], ["Tm", 0.6325, 0.4441, 0.2002], ["Sr", 0.051, 0.0071, 0.2396], ["O", 0.4398, 0.0655, 0.2715], ["O", 0.7136, 0.8302, 0.3292], ["Tm", 0.7666, 0.4847, 0.4582], ["O", 0.6862, 0.5806, 0.5961], ["O", 0.5501, 0.3667, 0.5765], ["O", 0.8284, 0.3771, 0.79], ["O", 0.2931, 0.1825, 0.7404], ["Sr", 0.1247, 0.737, 0.1717], ["Tm", 0.9932, 0.662, 0.4406], ["O", 0.4247, 0.7734, 0.3254], ["O", 0.9155, 0.5498, 0.5699], ["O", 0.5269, 0.0507, 0.0108], ["Tm", 0.1181, 0.901, 0.4928], ["O", 0.9694, 0.1898, 0.2082], ["O", 0.2384, 0.7632, 0.5876], ["Tm", 0.8103, 0.7328, 0.2126], ["Tm", 0.6624, 0.0649, 0.9015], ["O", 0.3292, 0.9033, 0.803], ["O", 0.7473, 0.8162, 0.5941], ["O", 0.4671, 0.4868, 0.1176], ["O", 0.8634, 0.5936, 0.3365]]}, "structure_after_r2scan": {"lattice_angstrom": [[11.893, -0.25, -0.1], [-0.25, 11.794, 0.184], [-0.1, 0.184, 11.587]], "sites_fractional": [["O", 0.7856, 0.3754, 0.2803], ["Sr", 0.8732, 0.2019, 0.4047], ["Tm", 0.0751, 0.2956, 0.1139], ["O", 0.6099, 0.4189, 0.8171], ["Sr", 0.591, 0.7354, 0.4682], ["O", 0.2957, 0.3414, 0.4888], ["O", 0.3317, 0.5345, 0.3218], ["Sr", 0.1252, 0.8261, 0.7696], ["O", 0.0957, 0.4227, 0.7636], ["O", 0.79, 0.3258, 0.5488], ["Tm", 0.3913, 0.2942, 0.64], ["O", 0.2488, 0.6597, 0.8191], ["O", 0.9722, 0.7925, 0.5557], ["O", 0.6845, 0.1343, 0.2248], ["Tm", 0.9517, 0.3742, 0.6575], ["Tm", 0.9649, 0.0925, 0.8871], ["O", 0.9591, 0.6643, 0.0818], ["O", 0.0876, 0.4664, 0.212], ["Tm", 0.8014, 0.2292, 0.1211], ["O", 0.1809, 0.9829, 0.6352], ["O", 0.7584, 0.821, 0.0564], ["Tm", 0.7495, 0.459, 0.9279], ["O", 0.093, 0.176, 0.9797], ["Tm", 0.3814, 0.7605, 0.7097], ["O", 0.4834, 0.8956, 0.6107], ["O", 0.5995, 0.5487, 0.3454], ["O", 0.1866, 0.8003, 0.3575], ["O", 0.7423, 0.561, 0.1094], ["O", 0.2227, 0.2901, 0.2481], ["O", 0.1457, 0.5692, 0.4556], ["Tm", 0.3498, 0.0234, 0.6664], ["Tm", 0.3353, 0.1918, 0.3661], ["Tm", 0.1519, 0.4075, 0.3851], ["O", 0.4281, 0.6101, 0.5528], ["O", 0.4859, 0.3149, 0.3117], ["O", 0.0299, 0.3228, 0.4887], ["O", 0.7354, 0.039, 0.4988], ["Tm", 0.1713, 0.2786, 0.8428], ["O", 0.51, 0.7745, 0.0648], ["Tm", 0.6839, 0.307, 0.6967], ["Tm", 0.4607, 0.4538, 0.4233], ["O", 0.2866, 0.6309, 0.1007], ["O", 0.228, 0.9206, 0.1443], ["O", 0.4161, 0.1454, 0.5325], ["Tm", 0.6493, 0.9595, 0.6472], ["Sr", 0.3674, 0.9091, 0.9978], ["O", 0.0186, 0.2017, 0.7433], ["Tm", 0.9052, 0.4965, 0.1806], ["Tm", 0.3215, 0.9282, 0.2956], ["Sr", 0.6184, 0.9403, 0.185], ["O", 0.9555, 0.8166, 0.3032], ["Tm", 0.8428, 0.9006, 0.4549], ["Tm", 0.2857, 0.4523, 0.1591], ["O", 0.9908, 0.9175, 0.9007], ["Tm", 0.8364, 0.6748, 0.6754], ["O", 0.9198, 0.3798, 0.0446], ["O", 0.9869, 0.0239, 0.4459], ["Tm", 0.4451, 0.6569, 0.188], ["Tm", 0.6288, 0.7551, 0.9268], ["O", 0.7562, 0.6488, 0.8589], ["O", 0.3711, 0.4396, 0.7388], ["O", 0.2131, 0.3897, 0.9958], ["O", 0.2189, 0.0417, 0.3864], ["Tm", 0.8927, 0.766, 0.9426], ["Sr", 0.5958, 0.1603, 0.4133], ["O", 0.6292, 0.1325, 0.7324], ["O", 0.6675, 0.9067, 0.8295], ["Sr", 0.217, 0.5422, 0.6563], ["O", 0.975, 0.684, 0.8058], ["Tm", 0.5422, 0.5335, 0.6921], ["Sr", 0.504, 0.2061, 0.1231], ["Tm", 0.2973, 0.6806, 0.4345], ["Sr", 0.1151, 0.1575, 0.5713], ["Sr", 0.3814, 0.5391, 0.9193], ["Sr", 0.0819, 0.5498, 0.922], ["O", 0.6662, 0.3316, 0.0522], ["O", 0.8125, 0.1225, 0.9719], ["O", 0.5077, 0.6698, 0.8079], ["Tm", 0.6306, 0.4425, 0.1944], ["Sr", 0.0541, 0.0113, 0.2379], ["O", 0.4381, 0.0714, 0.2781], ["O", 0.7188, 0.8267, 0.3285], ["Tm", 0.7647, 0.4856, 0.4555], ["O", 0.6885, 0.583, 0.5897], ["O", 0.5485, 0.3751, 0.5772], ["O", 0.8278, 0.3786, 0.7877], ["O", 0.2861, 0.1821, 0.742], ["Sr", 0.1322, 0.7346, 0.1698], ["Tm", 0.9983, 0.6617, 0.4393], ["O", 0.4246, 0.7777, 0.3238], ["O", 0.9135, 0.5469, 0.5671], ["O", 0.5242, 0.0438, 0.014], ["Tm", 0.1199, 0.899, 0.4914], ["O", 0.9609, 0.1883, 0.2102], ["O", 0.2399, 0.7621, 0.5866], ["Tm", 0.8142, 0.7342, 0.2138], ["Tm", 0.6566, 0.0648, 0.9015], ["O", 0.336, 0.9007, 0.8028], ["O", 0.7469, 0.8197, 0.5984], ["O", 0.4642, 0.4855, 0.1173], ["O", 0.8666, 0.5934, 0.3342]]}, "notes_on_the_results": {"known_limit": "Against 12 measured cases on GaN and SiC, ten of this method's conduction edges were within about 0.8 eV, as often high as low. MgO's was about 3 eV too low, and that of an oxide of Al and Ti 1.5 eV too high. So a change in the barrier for electrons between insulators was no better than predicting none. Where our DFT code holds a lanthanide's 4f shell in the core, it uses pslibrary's PAW files with an added f projector. That projector was set by agreement with VASP, so a repeat in VASP isn't wholly independent. "}, "run_times": ["r²SCAN and HSE06 on the channel's crystal in our DFT code (4 atoms): 11 s on 16 vCPUs (Intel Xeon).", "melt, quench and vibrations of the glass with PET-MAD, 6 runs (101 atoms): 1,858 to 2,205 s each on 4 vCPUs (AMD EPYC).", "r²SCAN relaxation of the glass in our DFT code, 6 runs (101 atoms): 130 to 742 s each on 16 vCPUs (AMD EPYC, Intel Xeon).", "levels of the glass in our DFT code, once with HSE06 and twice with dielectric-dependent PBE0, 6 runs (101 atoms): 236 to 403 s each on 16 vCPUs (AMD EPYC, Intel Xeon).", "melt and quench of the insulator on the channel with PET-MAD, 10 runs (278 atoms): 1,214 to 5,338 s each on 16 vCPUs (AMD EPYC, Intel Xeon).", "r²SCAN relaxation of the stack in our DFT code, 10 runs (368 atoms): 481 to 932 s each on 16 vCPUs (AMD EPYC, Intel Xeon)."]}